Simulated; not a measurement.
{"formula": "AlTaO4", "space_group": "Pbcn", "property": "point defect", "of": {"defect": "Cl on O's site", "site": ["O", "8d", 0.2261, 0.1873, 0.081]}, "method": {"name": "r²SCAN supercell at one k-point, searched from several starting structures in PBEsol, relaxed in VASP, given its energies by single points in our DFT code, corrected for its size, and set against HSE06's band edges", "program": "VASP 6.6.1 for the supercells' structures, with our DFT code for their energies, our DFT code for the band edges and the permittivity, and pydefect 0.10.1 for the correction", "known_error": "Twenty donors' levels were 0.15 eV from measured ones on average, but the seven deeper than 0.1 eV were 0.4 off and the worst 1.4; formation energies were 0.5 eV off for Schottky and Frenkel pairs, nearly all in halides, and a like calculation of neutral oxygen vacancies was 0.8 eV off. All those tests but the oxygen vacancies' had VASP's energies for the supercells, and not our DFT code's. The cells weren't relaxed again in our DFT code, which would usually change the energies only slightly. A capture's relaxation and emission peak are more sensitive to that."}, "notes": ["Charges from +1 to −1 were calculated, in a supercell of 96 atoms whose images lie 9.5 Å apart. There, at one mean-value k-point, away from Γ, VASP relaxed nine defect structures with PBEsol, and then, with r²SCAN, the best at each charge that the defect held. A relaxation stops, often at its first step in the second functional, once it is predicted to gain under 4 meV more in the first or 8 meV in the second, and that gain is counted. One that runs out of steps may have up to 50 meV left. The size correction (after Kumagai and Oba) uses a static permittivity of 17 to 46 by axis. Of two sites it is on the one that is lowest at a charge of +1, by 0.39 eV in PBEsol. Its other charges were started only there, and on another site its levels may differ.", "Only the nearest neighbours are listed, so longer bonds may be left out. In such a compound of Ta, HSE06's gap may be too wide as well as too narrow, and the levels' depths err with it. The edges' error also passes into the formation energies of charged states, and of those with a shallow or localised carrier.", "The remaining notes are on the crystal's structure and ground state.", "In a wide-gap oxide of Ti, V, Nb, Ta, Mo or W, the gap in r²SCAN is typically 0 to 15% below the measured edge of absorption, by our tests."], "caution": "Some of these results are doubtful; see the notes after them.", "values": {"host_band_gap_eV": 4.96, "stable_charges": [1, 0], "further_charges_may_be_stable": true, "transition_levels": [{"charges": "+1/0", "above_valence_band_eV": 4.44, "below_conduction_band_eV": 0.52, "kind": "electron localised at the defect"}], "formation_energy_with_fermi_level_at_valence_band_top_eV": {"+1": -1.23, "0": 3.21}, "formation_energy_with_fermi_level_in_mid_gap_eV": 1.25, "growth_for_these_energies": {"favours_the_defect": "most", "chemical_potentials_from_elements_at_0_K_eV": {"Cl": -1.7, "O": -3.92}, "in_equilibrium_with": ["solid Al₂O₃ from the Materials Project", "solid Ta₂Cl₅ from the Materials Project"]}, "unpaired_electrons": {"+1": 0, "0": 1}, "capture_of_a_carrier": {"charge_before": 0, "captures": "hole", "zero_phonon_line_eV": 4.44, "relaxation_energy_eV": 0.82, "mean_phonon_energy_meV": 88, "huang_rhys_factor": 9.2, "classical_barrier_to_nonradiative_capture_eV": 4.03, "emission_peak_if_radiative_eV": 3.63, "emission_width_at_300_K_eV": 0.65}}, "structure": {"cell": {"a": 4.473, "b": 11.286, "c": 4.759}, "sites": [["Al", "4c", 0, 0.0651, 0.25], ["Ta", "4c", 0, 0.3319, 0.25], ["O", "8d", 0.2261, 0.1873, 0.081], ["O", "8d", 0.2329, 0.0573, 0.5771]], "relaxed_in": "r²SCAN", "starting_structure": "a measured one from the Crystallography Open Database"}, "ground_state": {"method": "r²SCAN", "program": "our DFT code", "energy_above_hull_meV_per_atom": 0, "magnetic_order": "none"}, "notes_on_the_results": {"notes": ["Aligned by the mean electrostatic potential, HSE06's valence-band top lies 0.79 eV below r²SCAN's, and its conduction-band bottom 0.28 eV above r²SCAN's, whose gap is 3.88 eV with the supercell's settings. These values leave out spin–orbit coupling, which narrows the ground state's gap by 0.02 eV. Unless it is said below, a deep level stays put while those edges move, so its depth changes by that edge's shift.", "The formation energies and levels are from single points in our DFT code with r²SCAN, at the same k-point, on the structures that VASP relaxed: the perfect cell's and the defect's at a charge of +1, and also as the trapped electron distorts it. The elements' energies are our DFT code's too, as the chemical potentials are. The structures, the spins, the orbitals that decide which states count and the relaxation that follows a capture are VASP's. So are r²SCAN's own gap and band edges above, and the energy by which the perfect crystal traps a carrier, which therefore compares only roughly with the energies here.", "At the level (+1/0) the electron is localised on a single Ta (one with 1 Cl and 6 O neighbours). Its energy is taken from the orbital that it fills, in the distorted cell with that orbital empty, since r²SCAN would spread it out, and moves with the conduction-band bottom from r²SCAN to HSE06. It isn't known whether the defect can turn negative, since no starting structure put a second electron into the first one's distortion.", "At a charge of +1, it has 1 Al at 2.20 Å, 2 Ta at 2.36 to 2.42 Å and 2 O at 2.68 Å, where O had 1 Al at 1.89 Å, 2 Ta at 2.01 to 2.08 Å and 1 O at 2.76 Å, and lies 0.3 Å off the site. At a charge of 0 the defect has the localised electron. 69% of its orbital is on one Ta. The Ta's 6 bonds to O, of 1.86 to 2.93 Å, lengthen by between 0.01 and 0.08 Å, and its bond to Cl, of 2.36 Å, shortens by 0.04 Å.", "At a charge of 0 the defect can capture a hole from the valence-band top, which frees 4.44 eV. The atoms then move, by 1.4 amu^½ Å in mass-weighted distance, and give 0.82 eV to phonons, so the emission peaks at 3.63 eV. Of that relaxation, 0.35 eV is the correction for the cell's size, mostly for the ions' polarisation beyond it. The motion and its forces are only those within the cell. By the forces that set off that motion, the phonons' mean energy is 88 meV, and so the Huang–Rhys factor is 9.2. That makes the band 0.63 eV wide at half its height in the cold, and 0.65 eV at 300 K. The two states' parabolas cross 4.0 eV up, which is the classical barrier to capture without light. Any error in HSE06's gap passes into these energies. Stiff modes rule the phonons' mean energy, so the Huang–Rhys factor is a lower bound. The hole is taken from its band's edge, though by this method it first traps itself in this crystal, by 0.70 eV, which would lower the zero-phonon line by as much. In our tests in GaN, this method's emission peaks were 0.15 to 0.9 eV too low.", "At a charge of −1 the extra electrons spread widely from each of the search's usual starting structures that settled in PBEsol, whose conduction band lies too low. So four distorted starting structures were relaxed again at a k-point where that band lies 0.19 eV higher. None gave a settled structure with those electrons localised in the gap. A DX centre isn't ruled out.", "By this method an electron also traps itself in the perfect crystal, by 0.25 eV, so no more than the rest of its depth binds it to the defect.", "Cl₂ and O₂ are taken as no richer than at 1000 K and 1 bar, and all else is at 0 K. With the Fermi level less than 1.23 eV above the valence-band top its energy is below zero, so it would form until it had pushed the Fermi level back."]}, "run_times": {"this_property": ["Our DFT code, r²SCAN single point, 4 runs: from 12 s (24 atoms, 40 k-points) to 36 s (96 atoms, 1 k-point, charged cell) on 4 vCPUs (Intel Xeon), summing to 1.8 min.", "Our DFT code, HSE06 single point with band energies (24 atoms, 30 k-points, bands at 3 k-points): 61 s on 16 vCPUs (AMD EPYC).", "Our DFT code, r²SCAN single point with band energies, 2 runs (24 atoms, 108 k-points): 14 s (bands at 4 k-points) and 30 s (bands at 14 k-points) on 4 vCPUs.", "Our DFT code, r²SCAN DFPT Γ-point phonons, permittivity and Born charges with their ground state (24 atoms, 40 k-points, further k-points of its own for the field's response): 39 s on 16 vCPUs (AMD EPYC).", "pydefect, finite-size charge corrections, 15 runs: 2 to 5 s each on 4 vCPUs, summing to 46 s.", "Its runs, timed or not, include those on the perfect crystal, and any on an element, but not those behind its hull of competing phases."]}}